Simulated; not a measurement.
{"formula": "Cs2NaTbF6", "space_group": "Fm-3m", "property": "band gap", "method": {"name": "HSE06, without phonons or spin–orbit coupling", "program": "our DFT code"}, "notes": ["Real 4f levels can lie within the gap, and absorb light below it.", "The remaining notes are on the crystal's structure and ground state.", "Tb is calculated as trivalent, with its 4f electrons held in the core, so their moment and levels are left out. Its PAW file is pslibrary's, regenerated with an added f projector that was set by agreement with VASP."], "structure": {"cell": {"a": 9.047}, "sites": [["Cs", "8c", 0.25, 0.25, 0.25], ["Na", "4a", 0, 0, 0], ["Tb", "4b", 0.5, 0.5, 0.5], ["F", "24e", 0.2579, 0, 0]], "relaxed_in": "r²SCAN", "starting_structure": "a calculated one from the Materials Project"}, "values": {"band_gap_eV": 9.22, "gap_type": "direct", "valence_top_at": "Γ", "conduction_bottom_at": "Γ", "least_direct_gap_eV": 9.22}, "ground_state": {"method": "r²SCAN", "program": "our DFT code", "energy_above_hull_meV_per_atom": 0, "band_gap_eV": 8.02, "magnetic_order_without_4f_moments": "none"}, "notes_on_the_results": {"notes": ["The remaining notes are on the crystal's structure and ground state.", "Tb's filled 4f level can really lie above the anions' bands, and narrow the gap greatly. Tb₂O₃'s measured optical gap is 3.8 eV (quoted by Gillen et al., arXiv:1208.0503), while in our test HSE06 gave 5.1 with Tb's 4f shell frozen."], "on_the_method": {"known_error": "In our tests on 19 halides to which it gave over 6 eV, HSE06 was 2 eV narrower than the measured gap on average."}}, "run_times": {"this_property": ["Our DFT code, HSE06 single point with band energies (10 atoms, 3×3×3 k-mesh, bands at 3 k-points): 13 s on 16 vCPUs (AMD EPYC)."]}}